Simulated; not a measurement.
{"material": "amorphous Ta₇₁Si₂₄Ga₅ oxide", "nominal_atomic_percent": {"Ga": 1.5, "O": 69.97, "Si": 7.21, "Ta": 21.32}, "how_its_cells_were_made": "The learned potential PET-MAD-S 1.6 cooled 6 melts of about 101 atoms (starting temperature 4200 to 4500 K) at 93 to 98 K/ps, with its pressure corrected to DFT's, to 45% of their starting temperature, and then to 300 K in a few ps. VASP, in r²SCAN+rVV10 without spin, then relaxed each glass's atoms and volume at 0 K. Springs kept the hot anions from pairing. So fast a quench leaves more disorder than a real glass has, and the composition may really crystallise or unmix.", "cell": "Number 2 of 6. One cell's values scatter about the glass's.", "atoms_in_the_cell": {"Ga": 2, "O": 72, "Si": 7, "Ta": 22}, "structure": {"method": "A learned potential's quench, last relaxed in r²SCAN+rVV10 by our DFT code.", "cubic_cell_side_angstrom": 11.45, "positions_angstrom": {"Ga": [[10.44, 4.33, 1.33], [1.04, 6.84, 4.96]], "O": [[8.72, 4.47, 2.15], [3.0, 5.19, 8.63], [6.04, 8.25, 8.08], [10.11, 0.79, 2.75], [7.74, 7.04, 0.86], [10.57, 0.21, 8.31], [8.07, 7.88, 9.55], [2.51, 3.53, 10.53], [7.53, 2.21, 0.69], [4.08, 9.35, 6.69], [7.06, 9.56, 3.8], [0.37, 10.71, 2.05], [9.04, 1.89, 6.85], [11.11, 5.02, 11.27], [8.43, 7.39, 3.3], [8.92, 2.52, 4.22], [1.45, 6.69, 10.05], [3.09, 4.05, 1.7], [4.08, 1.36, 10.2], [5.97, 5.51, 1.68], [9.21, 4.38, 6.02], [1.82, 10.71, 9.27], [10.44, 7.43, 10.47], [8.29, 8.4, 5.75], [1.8, 3.42, 4.68], [7.23, 6.13, 7.26], [6.57, 0.15, 10.37], [6.54, 2.7, 3.09], [7.87, 9.88, 8.1], [0.24, 1.95, 6.62], [6.52, 3.03, 9.71], [3.52, 7.71, 8.68], [3.77, 1.66, 4.78], [4.68, 6.81, 6.36], [10.27, 11.33, 5.76], [3.91, 6.37, 10.91], [10.11, 8.77, 1.25], [2.19, 8.86, 1.97], [3.7, 9.54, 4.0], [6.91, 3.05, 5.85], [8.85, 4.57, 8.67], [10.14, 2.51, 1.21], [0.05, 5.75, 5.99], [1.77, 0.86, 11.41], [7.71, 0.34, 2.58], [6.47, 5.75, 10.25], [8.19, 9.88, 11.02], [5.56, 4.35, 7.63], [10.71, 0.29, 11.18], [2.19, 11.33, 6.26], [0.12, 4.68, 2.69], [9.74, 7.06, 7.65], [4.71, 4.12, 4.98], [2.32, 6.03, 3.88], [5.28, 10.85, 2.37], [4.93, 7.89, 1.78], [1.81, 8.05, 6.07], [0.72, 2.17, 9.35], [0.88, 0.99, 4.25], [3.71, 10.27, 0.34], [1.41, 2.28, 1.86], [0.96, 9.75, 4.25], [9.73, 9.62, 3.79], [2.64, 2.67, 7.33], [6.18, 0.51, 4.67], [0.25, 4.56, 8.35], [5.89, 8.45, 10.84], [0.65, 7.12, 1.05], [4.84, 10.28, 9.18], [6.88, 5.57, 4.41], [4.74, 2.1, 0.96], [11.38, 7.45, 3.65]], "Si": [[8.42, 8.76, 4.17], [0.2, 6.53, 11.07], [6.52, 11.02, 3.39], [2.97, 6.49, 9.58], [4.56, 8.04, 7.47], [10.41, 1.03, 6.9], [8.55, 2.94, 5.73]], "Ta": [[10.29, 5.3, 7.29], [1.87, 4.42, 3.12], [0.38, 0.44, 9.68], [5.73, 5.31, 5.99], [8.45, 2.04, 2.41], [3.98, 9.42, 2.1], [1.86, 3.66, 8.67], [8.92, 8.2, 11.35], [7.53, 5.84, 2.66], [8.03, 7.95, 7.58], [3.5, 11.04, 10.14], [0.05, 0.99, 1.33], [2.92, 2.48, 0.54], [2.0, 1.75, 5.62], [6.1, 1.79, 11.03], [11.04, 11.05, 4.07], [6.77, 9.73, 9.63], [0.31, 8.57, 2.26], [7.01, 4.69, 8.85], [2.6, 9.64, 5.51], [5.57, 2.35, 4.6], [5.6, 6.8, 0.23]]}}, "density": {"method": "The volume that VASP's r²SCAN+rVV10 gave after the learned potential's quench.", "known_error": "It was 4% from the measured density (root mean square) in 45 oxide glasses and dense films.", "g_per_cm3": 6.05}, "thermal_conductivity": {"method": "Calculated by the harmonic theory of Allen and Feldman, in r²SCAN+rVV10 without spin, by our plane-wave PAW DFT code. That relaxed the cell's atoms again at its volume, to 0.003 eV/Å, and found its force constants by perturbation theory, at 500 eV and Γ. They were interpolated to 4×4×4 wavevectors, with the long-ranged forces of the Born charges. A mode's diffusivity sums its couplings to the others by the heat flux, and we gave that sum's delta function a Gaussian's standard deviation of 1.1 meV, which is four spacings of the lower half of the modes. The modes have Bose–Einstein statistics, and the structure is frozen at every temperature. Anharmonicity, the long free paths of sound waves, any electrons' heat and a film's interfaces are left out.", "known_error": "It usually reads low, and it failed its check on films. For about 55 bulk oxide glasses at room temperature, it gave a median 0.8 of the measured value, and 0.65 to 1.1 for eight in ten. About a quarter of those were measured as diffusivities, which we multiplied by our own heat capacities. For 19 oxide and nitride films the median was 0.8 too, but that range was 0.5 to 1.6, and it predicted the changes between one laboratory's films no better than assuming none. In–Zn and In–Ga–Zn oxides read 0.45 to 0.75, and no oxide of Hf or Zr could be checked. Other temperatures are nearly unchecked, and the cold values can be much lower still, as Si₃N₄'s was at 100 K.", "at_300_k_w_per_m_k": 0.622, "along_x_y_and_z_at_300_k_w_per_m_k": [0.645, 0.587, 0.635], "by_temperature_w_per_m_k": {"100 K": 0.353, "150 K": 0.455, "200 K": 0.527, "250 K": 0.581, "300 K": 0.622, "400 K": 0.68, "500 K": 0.717, "600 K": 0.74}}, "dielectric_response": {"method": "Perturbation theory in r²SCAN+rVV10 by our DFT code, on a shifted 2×2×2 mesh, with the ions' part from the harmonic modes at Γ. One soft mode can dominate that part in a cell.", "known_error": "These weren't themselves checked against measurements. In 356 oxide cells both constants were a median 2% above those of a method in VASP, whose static constant erred by about 25% against measured oxides. That one was 1.6 to 1.8 times too high for five of nine films with much La or Zr, and only 0.4 to 0.6 of the four highest measured constants, those of Nb₂O₅, SrTa₂O₆, LaLuO₃ and a bismuth borate.", "electronic_dielectric_constant": 3.57, "static_dielectric_constant": 12.0, "mean_born_charges_e": {"Ga": 3.2, "O": -2.22, "Si": 3.89, "Ta": 5.73}}, "run_times": ["r²SCAN+rVV10 relaxation, perturbation theory with a field and Allen–Feldman sums in our DFT code (103 atoms): 625 s on 16 vCPUs (AMD EPYC)."]}